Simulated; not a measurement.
{"formula": "Cs2TcIBr5", "space_group": "I4mm", "property": "effective masses", "method": {"name": "r²SCAN+rVV10 without spin–orbit coupling or phonons, as the bare bands' conductivity masses, averaged over each edge's carriers at 300 K", "program": "The DFT code and BoltzTraP2 26.3.1"}, "notes": ["A carrier's mass is the harmonic mean over directions.", "The distance to the next band is the least at one k-point, among the states within 0.1 eV of the edge.", "Spin–orbit coupling on its heavy atoms can change the masses markedly.", "Spin–orbit coupling splits a degenerate valence top, and can make the holes' density-of-states mass lighter.", "The moments are held in their order, which a real crystal may have lost at 300 K. Another order, even of nearly the same energy, can halve or double a heavy mass.", "Values are capped at 50 mₑ. A heavier mass is only rough, and the interpolation's noise can make it far too light.", "The remaining notes are on the crystal's structure and ground state.", "Without a U, the gap in r²SCAN+rVV10 of a compound with moments on an open d shell can be several times too narrow.", "With spin–orbit coupling a gap in r²SCAN+rVV10 is usually too narrow, so it needn't be nearer the real one than the gap without.", "r²SCAN+rVV10 can choose the wrong magnetic order, or give one to a crystal that really has none."], "caution": "Some of these results are doubtful; see the notes after them.", "structure": {"cell": {"a": 7.685, "c": 10.621}, "sites": [["Cs", "4b", 0, 0.5, 0], ["Tc", "2a", 0, 0, 0.2507], ["I", "2a", 0, 0, -0.0058], ["Br", "2a", 0, 0, 0.4899], ["Br", "8c", 0.2325, 0.2325, 0.2495]], "relaxed_in": "r²SCAN+rVV10", "starting_structure": "a calculated one from the Alexandria database"}, "values": {"electron_mass_mₑ": 3.4, "electron_masses_by_direction_mₑ": {"in the ab plane": 2.3, "along c": "over 50"}, "electron_density_of_states_mass_mₑ": 3.8, "effective_density_of_conduction_states_at_300_K_per_cm3": 1.9e+20, "distance_to_the_next_conduction_band_of_its_spin_eV": 0.02, "hole_mass_mₑ": 1.3, "hole_masses_by_direction_mₑ": {"in the ab plane": 1.6, "along c": 1.0}, "hole_density_of_states_mass_mₑ": 2.7, "effective_density_of_valence_states_at_300_K_per_cm3": 1.1e+20, "distance_to_the_next_valence_band_of_its_spin_eV": 0.0}, "ground_state": {"method": "r²SCAN+rVV10", "program": "dft", "energy_above_hull_meV_per_atom": 6, "magnetic_order": "antiferromagnetic"}, "notes_on_the_results": {"notes": ["Electrons: 2.29 mₑ in the ab plane and 63 along c, with a harmonic mean of 3.38. Their density-of-states mass, with all bands and valleys, is 3.83 mₑ. At the edge's own wavevector, the next band of its spin lies 0.19 eV higher. Among the states within 0.1 eV of the edge, that vertical distance falls to about 0.02 eV.", "Two bands of one spin meet at the valence top, to within 5 meV.", "The magnetic cell is twice as large as the crystal's primitive cell. That folds the bands, so the next band can be the same one, brought from another wavevector."], "on_the_method": {"known_error": "We have no test on magnets or on bands as narrow as its electrons', whose masses depend strongly on the functional, and whose real carriers often hop as small polarons."}}, "run_times": {"this_property": ["r²SCAN+rVV10 single point with band energies, 7 runs (18 atoms, 64 k-points, spin-polarised): from 15 s (bands at 1 k-point) to 4.4 min (bands at 320 k-points) on 16 vCPUs, summing to 11 min.", "BoltzTraP2, band interpolation and Boltzmann transport (18 atoms, 20 bands, 334 irreducible k-points): 14 s on 4 vCPUs (Intel Xeon).", "Together these used 3.0 vCPU-hours."]}}